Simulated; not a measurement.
{"material": "amorphous Sn₅₈Ga₃₅In₇ oxide", "nominal_atomic_percent": {"Ga": 12.54, "In": 2.51, "O": 64.16, "Sn": 20.79}, "how_its_cells_were_made": "The learned potential PET-MAD-S 1.6 cooled 6 melts of about 100 atoms (starting temperature 3400 to 3800 K) at 75 to 83 K/ps, with its pressure corrected to DFT's, to 45% of their starting temperature, and then to 300 K in a few ps. VASP, in r²SCAN+rVV10 without spin, then relaxed each glass's atoms and volume at 0 K. Springs kept the hot anions from pairing. So fast a quench leaves more disorder than a real glass has, and the composition may really crystallise or unmix.", "cell": "Number 3 of 6. One cell's values scatter about the glass's.", "atoms_in_the_cell": {"Ga": 13, "In": 3, "O": 66, "Sn": 21}, "structure": {"method": "A learned potential's quench, last relaxed in r²SCAN+rVV10 by our DFT code.", "cubic_cell_side_angstrom": 10.945, "positions_angstrom": {"Ga": [[10.78, 1.72, 7.9], [2.46, 4.51, 0.97], [4.88, 0.5, 5.43], [5.7, 4.47, 0.96], [0.54, 9.7, 1.38], [9.54, 5.93, 6.49], [6.76, 2.17, 3.12], [8.64, 3.35, 4.82], [6.33, 0.51, 9.31], [9.82, 9.9, 8.2], [7.32, 10.54, 0.91], [7.62, 8.06, 8.17], [10.35, 8.74, 4.87]], "In": [[0.59, 4.02, 4.04], [3.83, 7.65, 1.82], [1.81, 10.42, 8.96]], "O": [[0.47, 9.0, 8.18], [10.14, 2.75, 9.44], [3.26, 1.79, 0.84], [9.61, 0.57, 7.12], [5.23, 1.62, 4.03], [3.82, 9.94, 5.2], [5.44, 7.56, 6.58], [7.73, 8.74, 1.05], [2.92, 6.48, 6.47], [2.28, 6.28, 1.34], [5.5, 6.21, 1.61], [10.29, 2.36, 4.18], [5.26, 4.75, 7.42], [7.97, 0.48, 10.27], [7.83, 6.46, 7.04], [1.73, 10.33, 0.14], [1.59, 6.02, 8.61], [7.86, 1.63, 4.76], [0.61, 3.3, 7.33], [2.54, 1.35, 4.58], [2.29, 3.96, 5.36], [3.01, 8.87, 8.03], [7.7, 0.72, 2.33], [7.39, 4.17, 0.23], [6.92, 7.16, 4.39], [7.93, 3.7, 3.08], [6.26, 9.36, 8.79], [3.78, 7.43, 3.95], [3.56, 10.92, 2.56], [0.62, 10.9, 2.94], [10.6, 7.37, 6.19], [4.99, 4.95, 4.59], [1.34, 6.07, 4.12], [9.84, 5.36, 8.19], [8.5, 9.22, 6.95], [9.85, 10.7, 1.16], [7.53, 6.74, 9.71], [1.88, 8.69, 2.48], [9.77, 2.42, 1.4], [6.31, 10.23, 5.29], [7.8, 3.33, 8.34], [5.53, 2.27, 9.3], [10.87, 7.96, 0.73], [5.57, 8.82, 2.72], [10.74, 0.26, 9.34], [1.63, 3.64, 10.52], [1.18, 9.18, 5.37], [9.8, 5.26, 10.64], [7.14, 3.92, 5.83], [3.07, 3.45, 8.25], [6.78, 0.89, 7.45], [8.47, 6.34, 1.65], [10.1, 7.91, 3.31], [1.52, 0.88, 7.39], [8.98, 8.73, 9.39], [4.52, 6.49, 9.41], [5.44, 2.99, 2.03], [9.78, 4.75, 5.15], [4.11, 4.3, 10.94], [9.32, 10.29, 4.53], [2.56, 3.77, 2.69], [4.04, 8.78, 0.04], [10.84, 4.95, 2.24], [3.55, 0.52, 9.5], [4.44, 1.85, 6.62], [5.67, 0.04, 0.17]], "Sn": [[4.59, 8.37, 9.08], [0.61, 6.9, 2.42], [9.69, 0.79, 3.05], [3.68, 2.09, 2.85], [0.41, 4.43, 9.1], [9.05, 7.51, 0.02], [1.49, 7.82, 7.0], [6.95, 7.38, 2.4], [5.29, 8.53, 4.79], [3.64, 2.54, 9.96], [3.19, 5.64, 4.62], [6.27, 5.78, 5.89], [9.73, 1.27, 10.73], [3.49, 5.43, 8.14], [2.45, 2.37, 6.5], [2.21, 10.25, 3.99], [8.18, 4.89, 9.35], [8.03, 0.03, 6.0], [9.06, 4.36, 1.49], [3.68, 10.73, 0.54], [6.13, 2.87, 7.38]]}}, "density": {"method": "The volume that VASP's r²SCAN+rVV10 gave after the learned potential's quench.", "known_error": "It was 4% from the measured density (root mean square) in 45 oxide glasses and dense films.", "g_per_cm3": 6.08}, "thermal_conductivity": {"method": "Calculated by the harmonic theory of Allen and Feldman, in r²SCAN+rVV10 without spin, by our plane-wave PAW DFT code. That relaxed the cell's atoms again at its volume, to 0.003 eV/Å, and found its force constants by perturbation theory, at 500 eV and Γ. They were interpolated to 4×4×4 wavevectors, with the long-ranged forces of the Born charges. A mode's diffusivity sums its couplings to the others by the heat flux, and we gave that sum's delta function a Gaussian's standard deviation of 1.1 meV, which is four spacings of the lower half of the modes. The modes have Bose–Einstein statistics, and the structure is frozen at every temperature. Anharmonicity, the long free paths of sound waves, any electrons' heat and a film's interfaces are left out.", "known_error": "It usually reads low, and it failed its check on films. For about 55 bulk oxide glasses at room temperature, it gave a median 0.8 of the measured value, and 0.65 to 1.1 for eight in ten. About a quarter of those were measured as diffusivities, which we multiplied by our own heat capacities. For 19 oxide and nitride films the median was 0.8 too, but that range was 0.5 to 1.6, and it predicted the changes between one laboratory's films no better than assuming none. In–Zn and In–Ga–Zn oxides read 0.45 to 0.75, and no oxide of Hf or Zr could be checked. Other temperatures are nearly unchecked, and the cold values can be much lower still, as Si₃N₄'s was at 100 K.", "at_300_k_w_per_m_k": 0.805, "along_x_y_and_z_at_300_k_w_per_m_k": [0.835, 0.817, 0.765], "by_temperature_w_per_m_k": {"100 K": 0.436, "150 K": 0.584, "200 K": 0.685, "250 K": 0.756, "300 K": 0.805, "400 K": 0.867, "500 K": 0.901, "600 K": 0.921}}, "dielectric_response": {"method": "Perturbation theory in r²SCAN+rVV10 by our DFT code, on a shifted 2×2×2 mesh, with the ions' part from the harmonic modes at Γ. One soft mode can dominate that part in a cell.", "known_error": "These weren't themselves checked against measurements. In 356 oxide cells both constants were a median 2% above those of a method in VASP, whose static constant erred by about 25% against measured oxides. That one was 1.6 to 1.8 times too high for five of nine films with much La or Zr, and only 0.4 to 0.6 of the four highest measured constants, those of Nb₂O₅, SrTa₂O₆, LaLuO₃ and a bismuth borate.", "electronic_dielectric_constant": 3.98, "static_dielectric_constant": 12.5, "mean_born_charges_e": {"Ga": 3.05, "In": 3.35, "O": -2.04, "Sn": 4.03}}, "run_times": ["r²SCAN+rVV10 relaxation, perturbation theory with a field and Allen–Feldman sums in our DFT code (103 atoms): 606 s on 16 vCPUs (AMD EPYC)."]}